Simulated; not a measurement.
{"formula": "KEr2CuS4", "space_group": "Cmcm", "property": "effective masses", "method": {"name": "r²SCAN without spin–orbit coupling or phonons, as the bare bands' conductivity masses, averaged over each edge's carriers at 300 K", "program": "Our DFT code and BoltzTraP2 26.3.1", "known_error": "We have no test with 4f electrons in the core, and in our tests against HSE06 with spin–orbit coupling, r²SCAN's mean masses were 8% off for the electrons of 12 semiconductors and 13% off for the holes of nine, which were mostly too light."}, "notes": ["A carrier's mass is the harmonic mean over directions.", "The distance to the next band is the least at one k-point, among the states within 0.1 eV of the edge.", "Real 4f levels, which are left out, can lie within the gap, and then take the place of a band edge.", "Coordinates of k are in the reciprocal axes of the conventional cell.", "The remaining notes are on the crystal's structure and ground state.", "Er is calculated as trivalent, with its 4f electrons held in the core, so their moment and levels are left out. Its PAW file is pslibrary's, regenerated with an added f projector that was set by agreement with VASP.", "r²SCAN puts Cu's and Ag's filled d levels too high, so such a compound's gap is typically 0.6 to 1.1 eV too narrow, and can close."], "structure": {"cell": {"a": 3.913, "b": 13.337, "c": 13.588}, "sites": [["K", "4c", 0, 0.1095, 0.25], ["Er", "8f", 0, 0.3657, 0.0631], ["Cu", "4c", 0, 0.8365, 0.25], ["S", "4a", 0, 0, 0], ["S", "4c", 0, 0.4307, 0.25], ["S", "8f", 0, 0.263, 0.6103]], "relaxed_in": "r²SCAN", "starting_structure": "a calculated one, made by putting other elements into a structure from the Materials Project or the Crystallography Open Database and relaxing it with the learned potential PET-OMat"}, "values": {"electron_mass_mₑ": 0.64, "electron_masses_by_direction_mₑ": {"along a": 0.3, "along b": 0.99, "along c": 2.8}, "electron_density_of_states_mass_mₑ": 0.95, "effective_density_of_conduction_states_at_300_K_per_cm3": 2.3e+19, "conduction_bottom_at": "zone-boundary point k = (0, 1, 0)", "distance_to_the_next_conduction_band_eV": 0.0, "hole_mass_mₑ": 0.92, "hole_masses_by_direction_mₑ": {"along a": 0.42, "along c": 1.4, "along b": 5.1}, "hole_density_of_states_mass_mₑ": 1.3, "effective_density_of_valence_states_at_300_K_per_cm3": 3.5e+19, "valence_top_at": "Γ", "distance_to_the_next_valence_band_eV": 0.11}, "ground_state": {"method": "r²SCAN", "program": "our DFT code", "energy_above_hull_meV_per_atom": 0, "magnetic_order_without_4f_moments": "none"}, "run_times": {"this_property": ["Our DFT code, r²SCAN single point with band energies, 6 runs (16 atoms, 24 k-points): from 9 s (bands at 320 k-points) to 32 s (bands at 160 k-points) on 16 vCPUs, summing to 2.0 min.", "BoltzTraP2, band interpolation and Boltzmann transport (16 atoms, 6 bands, 474 irreducible k-points): 19 s on 4 vCPUs (Intel Xeon).", "Together these used 33 vCPU-minutes."]}}